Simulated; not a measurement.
{"formula": "Sr2LaN2", "space_group": "R-3m", "property": "plasma frequency and Fermi velocity", "method": {"name": "r²SCAN+rVV10", "program": "The DFT code and BoltzTraP2 26.3.1", "known_error": "In our tests on 28 metals, its plasma frequencies missed the measured ones by 13% in the median and were mostly too high, most of all in the magnets Fe and FeSn, at 1.7 and 2.6 times the measured."}, "notes": ["BoltzTraP2 interpolated the bands from 420 irreducible k-points. The sums over the Fermi surface are at 300 K, without spin–orbit coupling. The plasma frequency is Drude's, unscreened. All electrons are taken to have one mean free path λ, which isn't calculated. Correlations that make electrons heavier are left out."], "structure": {"cell": {"a": 3.778, "c": 30.06}, "sites": [["Sr", "6c", 0, 0, 0.2372], ["La", "3a", 0, 0, 0], ["N", "6c", 0, 0, 0.3835]], "relaxed_in": "r²SCAN+rVV10", "starting_structure": "a calculated one from the Alexandria database"}, "values": {"plasma_frequency_eV": 2.15, "rms_fermi_velocity_1e5_m_per_s": 5.1, "resistivity_times_mean_free_path_1e-16_ohm_m2": 54.1, "lowest_plasma_frequency_eV": 0.34, "highest_plasma_frequency_eV": 2.62, "resistivity_times_mean_free_path_along_best_axis_1e-16_ohm_m2": 36.4, "resistivity_times_mean_free_path_along_worst_axis_1e-16_ohm_m2": null}, "ground_state": {"method": "r²SCAN+rVV10", "program": "dft", "energy_above_hull_meV_per_atom": 12, "magnetic_order": "none"}, "notes_on_the_results": {"notes": ["The plasma frequency is 2.62 eV in the ab plane and 0.34 along c, with a root mean square of 2.15. On their own k-mesh, these sums have 0.17 states per eV and atom at the Fermi level.", "The resistivity times λ is 36.4 × 10⁻¹⁶ Ω m² in the ab plane and 2100 along c, with a harmonic mean of 54.1. A product of over 999 isn't given as a value, since it is only rough, and the k-mesh's noise can make it far too low."]}, "run_times": {"this_property": ["r²SCAN+rVV10 single point with band energies (5 atoms, 432 k-points, bands at 80 k-points): 13 s on 4 vCPUs (AMD EPYC).", "r²SCAN+rVV10 single point with band energies, 4 runs (5 atoms, 432 k-points): from 7 s (bands at 198 k-points) to 9 s (bands at 420 k-points) on 16 vCPUs (AMD EPYC), summing to 33 s.", "BoltzTraP2, band interpolation and Boltzmann transport, 3 runs (5 atoms, 1 band): from 3 s (80 irreducible k-points) to 4 s (420 irreducible k-points) on 4 vCPUs (AMD EPYC), summing to 10 s.", "Together these used 10 vCPU-minutes."]}}